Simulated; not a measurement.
{"property": "XPS core-level shifts at a defect", "host": "wurtzite GaN", "formula": "GaN", "space_group": "P6_3mc", "defect": "an interstitial N", "symbol": "N_i(-1)", "charge": -1, "series": ["Core-level shifts of the host's atoms around native defects in wurtzite GaN"], "method": "Every value is calculated by DFT, and not measured, in the plane-wave PAW program VASP 6.6.1. The cell has 156 sites, on a lattice from r²SCAN in our DFT code, with one mean-value k-point, a cutoff of 410 eV, a finer grid for the density than usual and the PAW files Ga_d_GW and N. The start is the lowest state of this charge in an earlier search of many sites, shapes and spins, in r²SCAN and HSE06. Its relaxation is in the meta-GGA r²SCAN, as a closed shell. That state's bonds, charges and core levels are used to choose at most three atoms, within 5.5 Å of the defect. On that structure, r²SCAN, the screened hybrid HSE06 and the GGA PBEsol give each one's binding energy as the difference of two total energies (ΔSCF), without and with a whole core hole. Its electron leaves the cell, the valence electrons relax, and the atoms and the other core electrons are held. The hole has no spin, and there is no spin–orbit coupling. Such an energy holds a constant of the PAW file, so only its shift is given, from a reference in the same supercell. Our own code aligns each cell with the perfect one by its far atoms' core levels, and takes out the potential of a charged defect's images, as Kumagai and Oba's point charges (Phys. Rev. B 89, 195205) in the crystal's calculated static permittivity. Bader charges are from critic2, with the smooth valence density summed in the whole density's basins, so they can differ from all-electron ones. The warm-ups start from neutral atoms' density, which in a charged cell draws a harmless warning from VASP's mixer (BRMIX).", "definitions": "A positive shift is to a higher binding energy. It's that between two peaks of one sample, with one Fermi level, in the limit of few defects. A defect that moves the Fermi level also moves all the peaks together, which isn't counted. A charged defect's own potential is counted, with no screening by free carriers or by a nearby defect of the other sign. The initial-state part is from the Kohn–Sham core level in the ground state, and the screening part is the rest, which is negative where the electrons screen the hole better than at the reference. The final state is the one that an SCF with a closed shell reached, and there are no satellites, widths or intensities. Few atoms lie beside a dilute defect, so a shift doesn't show that its peak could be seen. A small v is a vacancy.", "lab_check": "This method missed its lab check, whose mark was a mean miss of 25%. On 36 shifts of a host's atom with one or two known bonds changed, r²SCAN's mean miss was 0.63 eV, or 56% of the measured shifts' mean size (59% in HSE06 and 52% in PBEsol). Of the 34 that were measured at 0.3 eV or more, it gave 33 the right sign and 1 almost no shift, but it gave the smaller shift of Si–H in silicon the wrong sign. All are lines of O, C, Si, Ge or As, so no metal's line was checked, and none was measured at a lone defect in a bulk crystal. They are of the same bond at a surface, at an interface or in a film, where its strain, screening and charge differ. Our shift was too large in 13 of the 14 where our defect was charged (mostly O–H), and too small in 15 of the 22 where it was neutral. On 6 shifts between two forms of a guest, mostly in heavily doped or implanted samples, r²SCAN's mean miss was 2.55 eV (89%), with every sign right. Most of that miss is from two shifts in SiO₂ between forms of opposite charge, which it made about 2.5 times too large.", "known_error": "In our tests in r²SCAN, a cell about twice as large moved 35 shifts at 16 charged defects by a mean 0.02 eV (1.5% of their mean size) and at most 0.08, and 12 shifts at 6 neutral ones by a mean 0.04 eV (6%) and at most 0.15, at a deep defect in silicon. A cutoff of 600 eV with harder PAW files for the light elements moved 20 shifts by a mean 0.01 eV (0.7%). Like atoms' core levels in the perfect cells differ by up to 0.04 eV, and mostly by under 0.01, so a shift of under 0.1 eV means little. Searching 61 defects again, with three times the random moves, found a lower state at 7 of their 183 stable charges (4%).", "lines": [{"line": "N 1s", "atom": "N1", "which": "part of the defect itself, on no site of N's own or sharing one", "neighbours_in_r²SCAN": "1 N at 1.45 Å and 3 Ga at 1.84 to 2.27 Å", "Bader_charge_in_r²SCAN_e": -1.14, "against": "the line of N in the perfect crystal", "shift_eV": {"r²SCAN": -0.95, "HSE06": -1.02, "PBEsol": -0.87}, "agreement_between_methods": "The three methods agree on the sign. They span 0.15 eV, or 16% of their mean size.", "parts_in_r²SCAN_eV": {"initial_state": -1.2, "screening": 0.25}, "alignment_and_images_included_in_r²SCAN_eV": -0.3, "reference_sites_in_r²SCAN": [{"neighbours": "4 Ga at 1.95 Å", "Bader_charge_e": -1.61}]}, {"line": "N 1s", "atom": "N2", "which": "of the N at and around the defect, the one with the largest initial-state shift, which is bonded to the defect's own N", "neighbours_in_r²SCAN": "1 N at 1.45 Å and 2 Ga at 1.82 Å", "Bader_charge_in_r²SCAN_e": -1.12, "against": "the line of N in the perfect crystal", "shift_eV": {"r²SCAN": -1.19, "HSE06": -1.27, "PBEsol": -1.12}, "agreement_between_methods": "The three methods agree on the sign. They span 0.15 eV, or 13% of their mean size.", "parts_in_r²SCAN_eV": {"initial_state": -1.46, "screening": 0.27}, "alignment_and_images_included_in_r²SCAN_eV": -0.29, "reference_sites_in_r²SCAN": [{"neighbours": "4 Ga at 1.95 Å", "Bader_charge_e": -1.61}]}, {"line": "Ga 2p", "atom": "Ga9", "which": "of the Ga at and around the defect, the one with the largest initial-state shift, which is on or near a site of its own, 2.8 Å from the nearest part of the defect", "neighbours_in_r²SCAN": "4 N at 1.82 to 1.96 Å", "Bader_charge_in_r²SCAN_e": 1.61, "against": "the line of Ga in the perfect crystal", "shift_eV": {"r²SCAN": -0.92, "HSE06": -0.93, "PBEsol": -0.88}, "agreement_between_methods": "The three methods agree on the sign. They span 0.05 eV, or 5% of their mean size.", "parts_in_r²SCAN_eV": {"initial_state": -0.85, "screening": -0.07}, "alignment_and_images_included_in_r²SCAN_eV": -0.28, "reference_sites_in_r²SCAN": [{"neighbours": "4 N at 1.95 Å", "Bader_charge_e": 1.61}]}], "structure_in_r²SCAN": {"shape": "One N lies 0.82 Å from a 4-fold site of N, with 1 N at 1.45 Å and 3 Ga at 1.84 to 2.27 Å. Of the host's other atoms, these have drawn apart: Ga–N from 1.95 to 2.63 Å and Ga–N from 1.95 to 2.63 Å.", "largest_force_eV_per_Å": 0.03, "triplet_above_the_closed_shell_at_this_structure_and_k_point_eV": 1.71, "nearest_and_most_shifted_atoms": {"columns": "atom, x, y and z (Å from the defect's middle), Bader charge (e), and initial-state shift (eV; Ga 2p and N 1s) from its own site in the perfect crystal, or for one of the defect's own atoms from its reference", "rows": ["N1 0.000 0.000 0.000 -1.14 -1.20", "N2 0.867 -0.502 -1.047 -1.12 -1.46", "Ga3 -1.427 -1.166 0.061 +1.62 -0.71", "Ga4 0.303 1.818 0.059 +1.62 -0.70", "Ga5 0.352 -0.203 2.230 +1.66 -0.61", "Ga6 2.212 -1.277 -0.096 +1.62 -0.84", "N7 -1.340 -1.202 2.010 -1.62 -0.81", "N8 0.376 1.762 2.010 -1.62 -0.82", "Ga9 0.457 -0.261 -2.800 +1.61 -0.85", "N10 2.029 -1.171 1.846 -1.61 -0.42", "N11 -1.277 2.630 -0.709 -1.62 -0.44", "N12 -2.922 -0.210 -0.711 -1.61 -0.43", "Ga13 -2.808 1.620 -0.060 +1.62 -0.28", "N14 -1.225 -2.952 -0.680 -1.60 -0.21", "N15 1.957 2.530 -0.676 -1.60 -0.21", "N16 0.371 1.625 -3.319 -1.62 -0.36"]}, "primitive_cell_Å": ["3.1839 0.0000 0.0000", "-1.5920 2.7574 0.0000", "0.0000 0.0000 5.1846"], "supercell_matrix": [[3, -1, 1], [-2, -3, 2], [1, -2, -2]], "nearest_image_Å": 12.6}, "run_times": ["r²SCAN relaxation in VASP, with core levels and a triplet's single point (157 atoms): 1,728 s on 16 vCPUs (AMD EPYC).", "r²SCAN relaxation of the perfect cell in VASP, with core levels (156 atoms): 701 s on 16 vCPUs (AMD EPYC).", "r²SCAN single point in VASP, and its Bader charges in critic2, 2 runs (156 to 157 atoms): 605 to 681 s each on 16 vCPUs (AMD EPYC).", "r²SCAN single points without a core hole and with each, in VASP, from a semilocal warm-up, 3 runs (156 to 157 atoms): 970 to 2,288 s each on 16 vCPUs (AMD EPYC).", "HSE06 single point without a core hole, in VASP, from a semilocal warm-up, 2 runs (156 to 157 atoms): 2,712 to 3,015 s each on 16 vCPUs (AMD EPYC).", "HSE06 single point with a core hole, in VASP, from a semilocal warm-up, 5 runs (156 to 157 atoms): 1,786 to 2,776 s each on 16 vCPUs (AMD EPYC, Intel Xeon).", "PBEsol single points without a core hole and with each, in VASP, from a semilocal warm-up, 3 runs (156 to 157 atoms): 486 to 1,934 s each on 16 vCPUs (AMD EPYC).", "PBEsol single point without a core hole, in VASP, from a semilocal warm-up (156 atoms): 181 s on 16 vCPUs (Intel Xeon)."]}